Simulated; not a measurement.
{"formula": "Zr2TaFe", "space_group": "P4mm", "property": "magnetocrystalline anisotropy and orbital moments", "method": {"name": "r²SCAN with spin–orbit coupling, in the projected form, by second variation, summed by tetrahedra", "program": "dft", "known_error": "On 20 ferromagnetic metals in our tests, given their measured structures and orders, it had the measured easy direction for 16 and the anisotropy constant within a factor of two for 10, but another order can reverse its sign. r²SCAN has no unique form for spins that can tilt. On 60 random magnets with small cells, in the DFT code but with smearing, older PAW data and coarser k-meshes, the spin–orbit part in its multicollinear form, which we trust less, differed from the projected form's by a median of 21%, and had the other sign for 6. In the projected form, second variation came within 10% of self-consistent runs for 56 of the 58 of those that had both."}, "notes": ["These values belong to the calculated collinear order, which may well not be the real one, and another order would have others.", "The anisotropy field is 2K/M, the magnetic hardness is √(K/μ₀M²), and the bound on the energy product is for a coercivity as large as that field.", "With so heavy an element, second variation can be a third off a self-consistent result.", "The anisotropy is for 0 K, and includes the dipolar energy. We haven't tested the orbital moments against measurements.", "An element's sites are numbered as they come in the structure.", "The remaining notes are on the crystal's structure and ground state.", "r²SCAN puts the magnetic metals Cr, Fe and Co too low in energy beside many of their compounds, so one that has been made can seem unstable, most of all where that element is among its competing phases.", "r²SCAN can give a metal moments that are too large, or that the real one lacks, and can choose the wrong order."], "caution": "The crystal's structure or ground state is in some doubt; see the notes after the results.", "structure": {"cell": {"a": 3.141, "c": 7.55}, "sites": [["Zr", "1a", 0, 0, 0], ["Zr", "1b", 0.5, 0.5, 0.311], ["Ta", "1a", 0, 0, 0.5853], ["Fe", "1b", 0.5, 0.5, 0.766]], "relaxed_in": "r²SCAN", "starting_structure": "a calculated one from the Alexandria database"}, "values": {"anisotropy_constant_MJ_per_m3": 0.6, "anisotropy_energy_meV_per_magnetic_atom": 0.28, "easy_axis": "c", "direction_is_clear_of_the_k_point_error": true, "anisotropy_field_T": 7.4, "magnetic_hardness_parameter": 4.28, "bound_on_the_energy_product_kJ_per_m3": 8, "spin_magnetisation_T": 0.2, "orbital_moments_μB": {"spins along c": {"Zr1": -0.003, "Zr2": 0.006, "Ta": -0.018, "Fe": 0.04}, "spins along a": {"Zr1": -0.014, "Zr2": -0.006, "Ta": -0.017, "Fe": 0.041}}}, "ground_state": {"method": "r²SCAN", "program": "dft", "energy_above_hull_meV_per_atom": 111, "magnetic_order": "ferromagnetic", "kind_of_order_is_decided_in_this_method": false}, "notes_on_the_results": {"notes": ["Spin–orbit coupling is added to the collinear state by second variation. In r²SCAN the spin moments within atomic spheres are Zr1 −0.10, Zr2 0.07, Ta −0.24, Fe 1.78 μB.", "The easy axis is c. Spins at right angles to it, along a, cost 0.280 meV per magnetic atom more, so K = 0.60 MJ/m³, to within about 0.06 from the k-points and how they are summed.", "In meV per magnetic atom, the energy along a less that along c is made of +0.338 from spin–orbit coupling in second variation with smearing, −0.047 from removing the smearing and −0.011 from the dipolar fields between the atoms (without a sample's shape). Half the change in each element's spin–orbit energy is Zr −0.056, Ta +0.234, Fe +0.120. That splits what two elements cause together equally between them, and would add up to the first part if second order were exact.", "Orbital moments are means over a site's atoms, projected on orthogonalised (Löwdin) atomic orbitals, in second variation, and positive where parallel to the atom's spin.", "The dipolar part is summed over the spin density of the run without spin–orbit coupling. It leaves out each atom's field on itself, taking an atom to be all the points that lie nearest to it. With touching spheres as the atoms, it would be −0.010 meV per magnetic atom, in place of −0.011.", "In its projected form, r²SCAN sees the spin density only along the direction that is being tested, so a tilt of the spins away from that direction has no exchange field.", "The finest k-mesh has 13,122 points. The directions' energies are summed on it by tetrahedra, which have no smearing but converge more slowly with the k-mesh. The density, the spin and orbital moments and the elements' shares have a Gaussian smearing of 0.1 eV. The PAW data and the cutoff, of 561 eV, are the defaults of the DFT code.", "The remaining notes are on the crystal's structure and ground state.", "The magnetic order is undecided, since the lowest states are too close to rank with confidence."]}, "run_times": {"this_property": ["r²SCAN single point (4 atoms, 486 k-points, spin-polarised): 19 s on 4 vCPUs (Intel Xeon).", "NumPy and SciPy, dipolar sum over the spin density: 2 s on 4 vCPUs (Intel Xeon).", "r²SCAN single point with force-theorem magnetic anisotropy, continued from the converged state, 2 runs (4 atoms, 486 k-points, spin-polarised): 2.6 min (3,888-point k-mesh for the non-self-consistent bands) and 5.7 min (13,122-point k-mesh for the non-self-consistent bands) on 4 vCPUs (Intel Xeon).", "Together these used 35 vCPU-minutes."]}}